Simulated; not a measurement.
{"material": "amorphous Ta₀.₆Ti₀.₄O₂.₃ on Si", "family": "amorphous insulators on silicon, germanium and other cubic channels", "design": {"channel": "Si", "host": "Ta", "guest": "Ti", "share": 0.4, "nitrogen": 0}, "what": "band alignment of amorphous Ta₀.₆Ti₀.₄O₂.₃ and Si(001), as the mean of 10 stacks", "method": "A stack is periodic, with two abrupt interfaces on Si(001), and has no native oxide, interlayer, hydrogen or fixed charge. The insulator has just enough extra anions to take the electrons of the faces' cut bonds. The insulator was melted and quenched between the faces by the learned potential PET-MAD, with every mass set to 25 u, under restraints that keep the channel whole, its back bonds free of anions, the anions apart and the film unpolarised. Then r²SCAN relaxed it for up to about eight steps at one k-point, with the channel's inner planes held, and lined up the two sides by the potentials at their atoms. The insulator's edges are medians over 6 cells of the glass alone, which PET-MAD quenched and r²SCAN relaxed. They are from PBE0 with 1/ε∞ of exact exchange, in one snapshot of PET-MAD's zero-point and 300 K vibrations. The channel's edges are HSE06's at r²SCAN's lattice, with the valence edge raised as spin–orbit coupling raises r²SCAN's. The code is our DFT code, but for the channel's lattice and spin–orbit shift and the glass's ε∞, which are VASP's. The optical permittivity is from r²SCAN in VASP.", "check_against_measurements": {"summary": "This method failed its check, against internal photoemission from one group on 12 channels and photoemission from seven groups on silicon. Between channels, a change in the insulator's conduction edge over the channel's valence edge was 0.68 eV off (root mean square), where 0.5 was allowed and predicting no change gives 0.70. A change of insulator was 0.69 eV off for electrons, against 0.64, and 0.87 for holes, against 0.92. Without silica, both were about twice as far off as predicting no change. Against internal photoemission, the conduction edges of insulators other than silica lay 0.5 eV too low on silicon, on average, and 0.5 eV too high on germanium. Barriers for holes were 0.7 eV too high on average, and Al₂O₃'s and HfO₂'s on silicon 0.9 to 2.3 eV too high. Nine of the alloy channels weren't compared, SiGe among them. The channel's gap, which the barrier for electrons subtracts, is unchecked, as are the density, the permittivity and the bonds.", "properties": {}}, "caveats": ["The potential feels no long-range field, and it sets where the ions near the interface end up, and so the interface's dipole. Melting eight pairs again in r²SCAN moved their mean barriers by up to 0.7 eV, and the standard errors leave that out.", "A stack has a gap if r²SCAN gives it over 0.3 eV at its one k-point. The others are averaged in, and the mean is unsound if they are the majority.", "By our own rule, a cell is partly crystallised if its cations' strongest Bragg peak is over half a perfect crystal's. Glassy ones have 0.15 to 0.4 of it, and some lie between.", "The hybrid's gaps of these glasses can miss those of real films by about 2 eV either way. Silica's is 9.9 eV against a measured 8.9 (Afanas'ev and Stesmans, 2000)."], "against_photoemission": "This very pair wasn't compared. In the check's Ta₂O₅ on Si, the barrier for holes is 0.53 eV above one group's measured value. This design may miss by another amount.", "percent_of_stacks_with_a_gap": 50.0, "channel_gap_ev": 1.117, "values": {"electron_barrier_ev": 0.389, "hole_barrier_ev": 3.796, "insulator_gap_ev": 5.302, "density_g_cm3": 5.52, "optical_permittivity": 4.055}, "standard_errors_of_sampling": {"electron_barrier_ev": 0.098, "hole_barrier_ev": 0.095, "insulator_gap_ev": 0.125, "density_g_cm3": 0.1, "optical_permittivity": 0.105}, "standard_deviation_between_stacks_ev": 0.215, "with_the_glass_edges_from": {"r2scan": {"electron_barrier_ev": -0.281, "hole_barrier_ev": 2.892}, "hse06": {"electron_barrier_ev": 0.197, "hole_barrier_ev": 3.562}, "dielectric_dependent_pbe0_at_rest": {"electron_barrier_ev": 0.578, "hole_barrier_ev": 3.937}}, "partly_crystallised_but_counted_with_the_rest": {"stacks": "0 of 10", "cells_of_the_glass": "0 of 6"}, "definitions": "The barrier for holes is the channel's valence edge less the insulator's, and that for electrons is the insulator's conduction edge less the channel's. By our own rule, the glass's valence edge passes over one filled level for every 20 anions, which in oxides usually puts it 0.2 to 0.7 eV under the highest, and with nitrogen can put it further. Its conduction edge passes over up to as many empty levels that are spread over fewer than ten atoms.", "run_times": ["r²SCAN and HSE06 on the channel's crystal in our DFT code (8 atoms): 26 s on 16 vCPUs (Intel Xeon).", "melt, quench and vibrations of the glass with PET-MAD, 6 runs (99 atoms): 1,526 to 2,087 s each on 4 vCPUs (AMD EPYC).", "r²SCAN relaxation of the glass in our DFT code, 6 runs (99 atoms): 142 to 1,364 s each on 16 vCPUs (AMD EPYC, Intel Xeon).", "levels of the glass in our DFT code, once with HSE06 and twice with dielectric-dependent PBE0, 6 runs (99 atoms): 264 to 452 s each on 16 vCPUs (AMD EPYC, Intel Xeon).", "melt and quench of the insulator on the channel with PET-MAD, 10 runs (213 atoms): 914 to 1,287 s each on 16 vCPUs (AMD EPYC, Intel Xeon).", "r²SCAN relaxation of the stack in our DFT code, 10 runs (213 atoms): 122 to 420 s each on 16 vCPUs (AMD EPYC, Intel Xeon)."]}